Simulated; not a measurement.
{"formula": "CuFe2InSe4", "space_group": "I-42m", "property": "surface energy and band edges", "of": {"face": "(0 0 1)", "termination": "half a plane of Fe, with 2 Se at 1.40 Å beneath it as cut"}, "method": {"name": "r²SCAN on a slab, with HSE06 for the band edges that are marked so", "program": "dft", "known_error": "Magnets with a gap are untested, and on ten faces of other crystals ionisation energies were on average 0.8 eV too low in r²SCAN and 0.4 eV off in HSE06, and up to 1.7 and 1.1 too low."}, "notes": ["The slab was started in the crystal's magnetic order, and no other was tried at the face.", "The moments are sizes, for each element's outermost atoms, however deep those lie. Each is within a sphere whose radius is about 0.4 of its atom's shortest bond, so a change in that bond at the face changes the value by that alone.", "The cut leaves half of one plane on each side, and a face that ends in a whole plane can have very different values.", "The cut breaks 12.4 Fe–Se (2.45 Å) bonds per nm², for the two new faces together.", "The slab's atoms weren't shaken in DFT, so any distortion that orders the orbitals at the face may have been missed. In our tests with a U on six faces whose ions have a choice of orbitals, shaking lowered two surface energies, by 12 and 23%.", "The slab is bare and stoichiometric. A learned potential (PET-OMat) chose its cut and starting positions, from which r²SCAN relaxed it, with its middle held. A reconstruction may have been missed.", "The remaining notes are on the crystal's structure and ground state.", "r²SCAN's large moments can open a gap in a chalcogenide or pnictide of Fe, Co or Ni that is really a metal, as FeSe is, though a real gap may also be over twice as wide.", "r²SCAN can choose the wrong magnetic order, or give one to a crystal that really has none."], "caution": "Some of these results are doubtful; see the notes after them.", "values": {"surface_energy_J_per_m2": 0.63, "ionisation_energy_eV": 5.44, "electron_affinity_eV": 5.25, "ionisation_energy_hse06_eV": 6.64, "electron_affinity_hse06_eV": 4.96, "gap_at_face_eV": 0.19, "tensile_surface_stress_averaged_over_directions_N_per_m": -0.5, "outer_atoms_move_out_from_slab_middle_A": {"Fe": -2.52}, "moment_within_spheres_of_topmost_atoms_μB": {"Fe": 3.2}, "their_moment_within_spheres_in_the_crystal_μB": {"Fe": 3.27}}, "structure": {"cell": {"a": 5.681, "c": 11.637}, "sites": [["Cu", "2a", 0, 0, 0], ["Fe", "4d", 0, 0.5, 0.25], ["In", "2b", 0, 0, 0.5], ["Se", "8i", 0.2344, 0.2344, 0.1293]], "relaxed_in": "r²SCAN", "starting_structure": "a calculated one from the Materials Project", "slab": {"atoms": 32, "thickness_A": 23.3, "surface_cell": {"a": 5.68, "b": 5.68, "gamma": 90.0}}}, "ground_state": {"method": "r²SCAN", "program": "dft", "energy_above_hull_meV_per_atom": 55, "magnetic_order": "antiferromagnetic"}, "notes_on_the_results": {"notes": ["Relaxing moves Fe atoms by up to 2.5 Å, so the values are of a face that has rearranged, and may no longer end as it was cut."]}, "run_times": {"this_property": ["The learned potential PET-OMat, first guess at the structure, which DFT may not use (8 atoms): 12 s on 4 vCPUs (Intel Xeon).", "The learned potential PET-OMat, screening and relaxations of candidate slabs, 3 runs (at most 96 atoms): from 96 s (1 face) to 6.2 min (13 faces) on 16 vCPUs (AMD EPYC), summing to 9.4 min.", "r²SCAN single point, 8 runs (spin-polarised, cell with vacuum): from 33 s (24 atoms, 9 k-points) to 4.2 min (48 atoms, 16 k-points) on 16 vCPUs (AMD EPYC), summing to 16 min.", "r²SCAN single point, 2 runs (spin-polarised): 76 s (8 atoms, 150 k-points) and 83 s (24 atoms, 9 k-points, cell with vacuum) on 4 vCPUs (AMD EPYC).", "r²SCAN single point, 3 runs (spin-polarised): from 44 s (8 atoms, 144 k-points) to 2.1 min (24 atoms, 16 k-points, cell with vacuum) on 4 vCPUs, summing to 4.5 min.", "r²SCAN single point (32 atoms, 16 k-points, spin-polarised, cell with vacuum): 1.7 min on 16 vCPUs (Intel Xeon).", "r²SCAN relaxation in a fixed cell (32 atoms, 12 k-points, spin-polarised, cell with vacuum, 9 steps): 12 s on one H100 GPU.", "r²SCAN relaxation in a fixed cell (24 atoms, 16 k-points, spin-polarised, cell with vacuum, 7 steps): 1.9 min on 16 vCPUs (AMD EPYC).", "r²SCAN relaxation in a fixed cell, 4 runs (spin-polarised, cell with vacuum): from 90 s (32 atoms, 16 k-points, 4 steps) to 4.2 min (48 atoms, 12 k-points, 6 steps) on 16 vCPUs (AMD EPYC), summing to 10 min.", "r²SCAN single point with band energies, 3 runs (spin-polarised, cell with vacuum): from 2.3 min (32 atoms, 25 k-points, bands at 38 k-points) to 5.1 min (48 atoms, 16 k-points, bands at 20 k-points) on 16 vCPUs (AMD EPYC), summing to 10 min.", "r²SCAN single point with band energies, 2 runs (8 atoms, bands at 1 k-point, spin-polarised): 15 s (75 k-points) and 21 s (5×5×5 k-mesh) on 4 vCPUs (AMD EPYC).", "HSE06 single point with band energies (8 atoms, 75 k-points, bands at 1 k-point, spin-polarised): 60 s on 16 vCPUs (AMD EPYC).", "HSE06 single point, 3 runs (spin-polarised, cell with vacuum): from 3.8 min (24 atoms, 9 k-points) to 5.3 min (32 atoms, 6 k-points) on 16 vCPUs (AMD EPYC), summing to 14 min.", "Together these used 17 vCPU-hours and 12 s of an H100.", "These runs were for 3 cuts of its faces together."]}}